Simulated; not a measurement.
{"formula": "NpPtPH", "space_group": "P3m1", "property": "Bader charges", "method": {"name": "r²SCAN, with Bader's analysis of the density", "program": "our DFT code", "known_error": "In our tests on over 100 crystals, our DFT code's and VASP's mean charges of an element differed by 0.01 e in the median, and by about 0.3 e at most, in perchlorates, where our DFT code's match a calculation with all the electrons."}, "notes": ["A Bader charge is not an oxidation state: in a salt it's usually smaller, and in an alloy it also counts how the atoms share the space.", "Our own script averages the atoms' charges, and gives any maximum of the density on a bond between two like atoms of a non-metal or metalloid to those atoms.", "Electrons between the atoms, as in an electride, count as an atom's unless the density has a maximum there.", "The values leave out spin–orbit coupling.", "The remaining notes are on the crystal's structure and ground state.", "A partly filled 5f shell has several states in r²SCAN, and a calculation can end in one that is up to 0.1 eV per atom above the lowest, with another gap and another ranking of the magnetic orders. In our tests, r²SCAN's volumes for metals with moments on uranium, plutonium or americium ran from 6% too small to 15% too large.", "The ground state's moments on neptunium are the spins alone, without the orbital moments that spin–orbit coupling brings. The real moments on neptunium, and their order, may be quite different, and in many such metals they vanish.", "DFT can miss strong correlation in the 5f bands of neptunium, so the real states at the Fermi level may be quite different.", "r²SCAN can give a metal moments that are too large, or that the real one lacks, and can choose the wrong order."], "structure": {"cell": {"a": 4.22, "c": 3.955}, "sites": [["Np", "1a", 0, 0, 0], ["Pt", "1b", "1/3", "2/3", 0.4864], ["P", "1c", "2/3", "1/3", 0.5462], ["H", "1b", "1/3", "2/3", 0.0247]], "relaxed_in": "r²SCAN", "starting_structure": "a calculated one from the Alexandria database"}, "values": {"mean_charges_e": {"Np": 1.7, "Pt": -0.75, "P": -0.69, "H": -0.26}, "mean_basin_volumes_Å3": {"Np": 19.2, "Pt": 19.1, "P": 18.4, "H": 4.2}}, "ground_state": {"method": "r²SCAN", "program": "our DFT code", "energy_above_hull_meV_per_atom": 0, "magnetic_order": "ferromagnetic"}, "notes_on_the_results": {"notes": ["The remaining notes are on the crystal's structure and ground state.", "Spin–orbit coupling takes the ground state's density of states at the Fermi level from 0.29 to 0.36 per eV per atom."]}, "run_times": {"this_property": ["Our DFT code, r²SCAN single point with Bader charges (4 atoms, 4,608 k-points, spin-polarised): 82 s on 16 vCPUs (Intel Xeon)."]}}